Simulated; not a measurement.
{"formula": "YbVO4", "space_group": "I4_1/amd", "property": "lattice thermal conductivity", "of": {"temperature_K": 600}, "method": {"name": "the phonons' Boltzmann equation with three-phonon, four-phonon and isotope scattering but none by spins, and wave-like tunnelling between branches, on forces from r²SCAN", "program": "The DFT code, phono3py 4.13 and FourPhonon 1.3, with our own scripts for the force constants", "known_error": "In our test of r²SCAN near 300 K on 7 crystals with such strongly damped phonons, it was typically a factor of 1.4 from the measured value, and mostly too low. None of those was a metal or a magnet, or held hydrogen."}, "notes": ["The crystal is taken as perfectly ordered, and any mixing of its elements on one kind of site, as in a solid solution, would usually lower the conductivity, and greatly if their masses differ widely.", "The conductivity is a mean over directions, for the perfect lattice as it is at 0 K, whether or not that survives to this temperature.", "The force constants were fitted to the forces in 20 randomly displaced supercells, with Born charges found by perturbation theory with PBEsol+U, on the crystal as relaxed in that, with a U of 2.4 eV on V and 5.4 eV on Yb.", "The forces are those of the ferromagnetic state that was calculated, at 0 K. Heat that the spins carry is left out, and so is their scattering of phonons. That scattering would lower the lattice's part, above all where the spins are disordered. In our test at 300 K, MnF₂, MnO and MnTe, and NiO and Fe₂O₃ with a U, came out at 0.7 to 1.4 times their measured conductivities, but Cr₂O₃ at 3.4 times.", "The strongest bonds set the cubic forces' share, which says little of a loosely held atom.", "The carriers' medians are weighted by the heat that each mode carries, and that of the free path needn't be the product of the other two. These medians follow whichever modes still carry the heat, so more scattering can raise them.", "Branches are counted from the lowest at each wavevector.", "The phonons' mesh has 686 wavevectors, and a listed mode's share of the heat is that of all its equivalent wavevectors together. The modes nearest Γ also stand for the longer waves that the mesh misses, so their shares, and those of the lowest frequencies, depend on the mesh. The four-phonon rates are sampled at random, so the lifetime and share of a mode that is scattered mostly that way can be far off.", "Tunnelling between branches is in the conductivity, and is left out of the shares of the heat and of the medians.", "The heat capacity and the diffusivity too are the vibrations' alone.", "Wavevectors q are in the reciprocal axes of the conventional cell.", "The values leave out spin–orbit coupling.", "The remaining notes are on the crystal's structure and ground state.", "r²SCAN binds trivalent Yb too weakly, by about 0.6 eV for each Yb atom beyond its usual error, and divalent YbCl₂ by 0.4, in our tests against measurement. It also puts Yb's filled 4f levels too high, which narrows the gap of a compound of divalent Yb or closes it.", "Beside the open 4f shell of trivalent Ce, Eu or Yb, the gap in r²SCAN usually opens at the 4f levels, and was 4 to 8 times too narrow in our tests on five oxides.", "r²SCAN can choose the wrong magnetic order, or give one to a crystal that really has none."], "caution": "Some of these results are doubtful; see the notes after them.", "values": {"conductivity_W_per_m_K": 2.6, "conductivity_by_axis_W_per_m_K": {"a": 2.4, "b": 2.4, "c": 3.1}, "isotopically_pure_conductivity_W_per_m_K": 2.6, "conductivity_in_100_nm_grains_W_per_m_K": 2.3, "conductivity_by_axis_within_one_100_nm_grain_W_per_m_K": {"a": 2.1, "b": 2.1, "c": 2.8}, "frequency_below_which_heat_is_carried_in_100_nm_grains_cm-1": {"50%": 71, "90%": 340}, "percent_of_heat_by_the_lowest_three_branches_in_100_nm_grains": 64, "lattice_thermal_diffusivity_mm2_per_s": 0.9, "isochoric_heat_capacity_MJ_per_m3_K": 2.93, "heat_carriers": {"median_free_path_nm": 8.4, "median_speed_km_per_s": 2.8, "median_lifetime_ps": 3.0, "percent_of_heat_capacity_that_carries_half_the_heat": 1.3}, "frequency_below_which_heat_is_carried_cm-1": {"50%": 65, "90%": 318}, "percent_of_heat_by_frequency_cm-1": {"0 to 50": 30, "50 to 100": 40, "100 to 150": 12, "150 to 200": 4, "200 to 250": 1, "250 to 300": 2, "300 to 350": 3, "350 to 400": 2, "400 to 450": 0, "450 to 500": 1, "over 500": 4}, "percent_of_heat_by_branch": {"1": 26, "2": 24, "3": 20, "4": 2, "5": 2, "6": 5, "7 to 36": 22}, "modes_that_carry_the_most_heat": [{"branch": 3, "at": "q = (1/7, 0, 0)", "equivalent_wavevectors": 4, "frequency_cm-1": 44, "speed_km_per_s": 6.2, "lifetime_ps": 8.7, "percent_of_heat": 4.3}, {"branch": 1, "at": "q = (1/7, 0, 0)", "equivalent_wavevectors": 4, "frequency_cm-1": 12, "speed_km_per_s": 1.8, "lifetime_ps": 91, "percent_of_heat": 3.7}, {"branch": 3, "at": "q = (1/7, 0, 1/7)", "equivalent_wavevectors": 8, "frequency_cm-1": 63, "speed_km_per_s": 6.1, "lifetime_ps": 3.9, "percent_of_heat": 3.5}, {"branch": 2, "at": "q = (1/7, 0, 1/7)", "equivalent_wavevectors": 8, "frequency_cm-1": 41, "speed_km_per_s": 3.9, "lifetime_ps": 8.4, "percent_of_heat": 3.1}, {"branch": 1, "at": "q = (2/7, 1/7, 1/7)", "equivalent_wavevectors": 16, "frequency_cm-1": 48, "speed_km_per_s": 3.6, "lifetime_ps": 4.9, "percent_of_heat": 2.2}, {"branch": 3, "at": "q = (1/7, 1/7, 0)", "equivalent_wavevectors": 4, "frequency_cm-1": 50, "speed_km_per_s": 5.0, "lifetime_ps": 7.6, "percent_of_heat": 2.2}, {"branch": 2, "at": "q = (1/7, 0, 0)", "equivalent_wavevectors": 4, "frequency_cm-1": 19, "speed_km_per_s": 2.8, "lifetime_ps": 20, "percent_of_heat": 2.0}, {"branch": 3, "at": "q = (1/7, 1/7, 1/7)", "equivalent_wavevectors": 8, "frequency_cm-1": 69, "speed_km_per_s": 5.5, "lifetime_ps": 3.1, "percent_of_heat": 2.0}], "heat_capacity_weighted_anharmonic_linewidth_percent_of_frequency": 7.4, "that_linewidth_without_four_phonon_scattering_percent": 4.8, "cubic_forces_at_classical_thermal_displacements_percent_of_harmonic": 19, "four_phonon_percent_of_heat_carrying_phonons_scattering": 20, "tunnelling_percent_of_conductivity": 20}, "structure": {"origin_choice": 2, "cell": {"a": 7.039, "c": 6.227}, "sites": [["Yb", "4a", 0, 0.75, 0.125], ["V", "4b", 0, 0.25, 0.375], ["O", "16h", 0, 0.0637, 0.1998]], "relaxed_in": "r²SCAN", "starting_structure": "a calculated one from the Materials Project"}, "ground_state": {"method": "r²SCAN", "program": "dft", "energy_above_hull_meV_per_atom": 0, "magnetic_order": "ferromagnetic", "kind_of_order_is_decided_in_this_method": false}, "notes_on_the_results": {"notes": ["The conductivity would be 32% higher without four-phonon scattering, and unchanged in the relaxation-time approximation.", "Our own correction for the longest sound waves, which phono3py's mesh samples poorly, gives 9% of the conductivity.", "The grains' walls are taken to scatter every phonon. The conductivity in grains includes 0.54 W/(m K) of tunnelling, which was calculated again with the walls' scattering added to the modes' widths. The values by axis within one grain include tunnelling.", "Tunnelling isn't calculated again for the mean values without four-phonon scattering and with one isotope of each element, but is held at 0.54 W/(m K).", "By the fitted force constants, the lowest optical mode at Γ is 86 cm⁻¹, moving the atoms mostly perpendicular to c, with 100% of its kinetic energy on O; and the lowest mode of the waves that double the cell, at the zone-boundary point q = (0, 0, 1), is 55 cm⁻¹, moving the atoms mostly perpendicular to c, with 68% of its kinetic energy on Yb, 16% on O and 16% on V. A mode can be low because its atoms are heavy, so these shares needn't show which atom is held most loosely.", "At 600 K its phonons are strongly damped. Heat then also shifts their frequencies, which is left out, and can change the value by a third or more.", "The fitted force constants give no imaginary phonon.", "Its harmonic spectrum, by frozen waves, isn't settled, since shifts of the atoms by about 0.003 Å changed the energy or the moments by more than harmonic forces allow. So its stability isn't known, and the same may have spoilt the numbers here.", "The remaining notes are on the crystal's structure and ground state.", "The magnetic order is undecided, since no other order was obtained on this structure.", "The bands are those of the cell of 48 atoms that gives the energy. It is made of copies or near copies of a smaller one, of 12 atoms, but a fresh run in that ended 8.3 meV per atom higher, with a gap of 0.80 eV on its own k-mesh. Such a difference can come from another state of the electrons, from a slight distortion that is lost, or from the k-mesh.", "A further start on the same structure and k-points, with the DFT code's light search for a lower state, ended at the same energy. That search tries few states, and is no full test of this one's stability, so there may be a lower one, with other bands.", "No gap with spin–orbit coupling is given, since the r²SCAN runs with it weren't set up from these bands."]}, "run_times": {"this_property": ["Drawing of randomly displaced supercells: 3 s on 4 vCPUs (Intel Xeon).", "r²SCAN single point, 24 runs (spin-polarised): from 2.3 min (144 atoms, 4 k-points) to 16 min (240 atoms, 2×2×2 k-mesh) on 16 vCPUs (AMD EPYC), summing to 2.1 h.", "PBEsol+U single point, with its SCF unconverged (48 atoms, 16 k-points, spin-polarised): 10 min on 4 vCPUs (AMD EPYC).", "PBEsol+U single point (48 atoms, 16 k-points, spin-polarised): 8.2 min on 16 vCPUs (AMD EPYC).", "PBEsol+U single point, 2 runs (spin-polarised): 2.2 min (12 atoms, 256 k-points) and 5.1 min (48 atoms, 16 k-points) on 4 vCPUs (AMD EPYC).", "PBEsol+U search for the lowest filling of the orbitals (48 atoms, 4 k-points, spin-polarised, light settings): 17 min on 4 vCPUs (AMD EPYC).", "PBEsol+U relaxation, 2 runs (48 atoms, spin-polarised): 4.8 min (16 k-points, 8 steps) and 4.9 min (4×4×4 k-mesh, 2 steps) on 16 vCPUs (AMD EPYC).", "PBEsol+U single point with band energies (12 atoms, 256 k-points, bands at 98 k-points, spin-polarised): 41 s on 16 vCPUs (AMD EPYC).", "PBEsol+U single point with band energies, 2 runs (12 atoms, 256 k-points, spin-polarised): 2.2 min (bands at 24 k-points) and 2.7 min (bands at 16 k-points) on 4 vCPUs (AMD EPYC).", "PBEsol+U DFPT permittivity and Born charges with their ground state (12 atoms, 108 k-points, spin-polarised): 4.4 min on 16 vCPUs (AMD EPYC).", "phono3py and FourPhonon, phonon Boltzmann transport with three-phonon scattering and randomly sampled four-phonon processes, after a fit of force constants to given forces (12 atoms, 686 three-phonon q-points): 3.8 min on 16 vCPUs (AMD EPYC).", "Together these used 44 vCPU-hours."]}}